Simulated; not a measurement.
{"formula": "TlSnVCl6", "space_group": "P312", "property": "relaxed structure and formation energy", "method": {"name": "r²SCAN+U+rVV10 (U = 1 eV on V)", "program": "our DFT code", "known_error": "On oxides and halides with a U in our tests, it missed measured formation enthalpies by 0.03 eV per atom and volumes by 2% on average. Its competing phases and elements may have used any of our builds. Put on one zero, their energies agreed within 0.13 meV per atom in nine of ten, but about one magnetic run in fifty ended in another state."}, "notes": ["A learned potential took the relaxation's first steps, and DFT finished it. No distortion of lower symmetry was looked for, except any that an order of spins or orbitals brings, so the crystal may be unstable against one.", "The values with spin–orbit coupling rest on a further run, with no atom moved and the spins started along c. All the others leave it out. In our tests on six compounds, our DFT code and VASP differed by 0.01 eV per atom on average in the coupling's effect on the formation energy.", "The hull is built from a list of measured and predicted phases of these elements, in the same method. Most of those were relaxed by a learned potential and then loosely by DFT, which in a few left the potential's cell as it was.", "The energies of the metals with a U, and of O₂, F₂ and Cl₂, each have a shift that is fitted to measured formation enthalpies.", "Our list of phases has no other structure of this formula, so none was compared.", "In our tests on five chlorides and bromides, the gap in r²SCAN with a U was up to 1.5 eV too narrow.", "r²SCAN+U+rVV10 can choose the wrong magnetic order, or give one to a crystal that really has none."], "caution": "Some of these results are doubtful; see the notes after them.", "values": {"formation_energy_eV_per_atom": -1.264, "energy_above_hull_meV_per_atom": 85, "band_gap_eV": 0.6, "gap_is_direct": false, "least_direct_gap_eV": 0.63, "density_g_per_cm3": 3.67, "volume_Å3_per_atom": 29.51, "magnetic_order": "ferromagnetic", "kind_of_order_is_decided_in_this_method": false, "net_moment_μB_per_formula_unit": 2.0, "formation_energy_with_spin_orbit_eV_per_atom": -1.24, "band_gap_with_spin_orbit_eV": 0.58, "dimensions_of_bonding": 3, "is_polar": false, "nearest_neighbours_Å": {"V–Cl": 2.4, "Sn–Cl": 2.8, "Tl–Cl": 3.14}, "neighbours": {"Tl": "6 Cl at 3.14 Å [TlCl₆ octahedron, angles 84 to 98°]", "Sn": "6 Cl at 2.80 Å [SnCl₆ octahedron, angles 73 to 97°]", "V": "6 Cl at 2.40 Å [VCl₆ octahedron]", "Cl": "1 V at 2.40 Å, 1 Sn at 2.80 Å and 1 Tl at 3.14 Å"}, "shortest_distances_of_other_pairs_Å": {"Sn–V": 3.98}, "lowest_mixture_of_other_formulas": [{"formula": "Tl2SnCl6", "space_group": "Fm-3m", "share_of_atoms": 0.5, "formation_energy_eV_per_atom": -1.235, "structure_is_from": "the Materials Project"}, {"formula": "VCl2", "space_group": "P-3m1", "share_of_atoms": 0.333, "formation_energy_eV_per_atom": -1.623, "structure_is_from": "the Materials Project"}, {"formula": "SnCl2", "space_group": "Pnma", "share_of_atoms": 0.167, "formation_energy_eV_per_atom": -1.144, "structure_is_from": "the Materials Project"}], "energy_above_that_mixture_meV_per_atom": 85}, "structure": {"cell": {"a": 6.895, "c": 6.452}, "sites": [["Tl", "1a", 0, 0, 0], ["Sn", "1d", "1/3", "2/3", 0.5], ["V", "1f", "2/3", "1/3", 0.5], ["Cl", "6l", 0.3903, 0.044, 0.7172]], "relaxed_in": "r²SCAN+U+rVV10 (U = 1 eV on V)", "before_relaxation": {"source": "a calculated one from the Alexandria database", "space_group": "P312", "cell": {"a": 6.925, "c": 6.776}, "sites": [["Tl", "1a", 0, 0, 0], ["Sn", "1d", "1/3", "2/3", 0.5], ["V", "1f", "2/3", "1/3", 0.5], ["Cl", "6l", 0.3906, 0.0439, 0.7062]]}}, "notes_on_the_results": {"notes": ["Through its 6 Cl, Tl shares corners with 6 Sn and 6 V. Through its 6 Cl, Sn shares edges with 3 V, and corners with 6 Tl. Through its 6 Cl, V shares edges with 3 Sn, and corners with 6 Tl.", "The formation energy is relative to hcp Tl, grey Sn, V's fitted energy and Cl₂'s fitted energy.", "The magnetic order is undecided, since the lowest states are too close to rank with confidence.", "The gap depends on the order: in r²SCAN+U+rVV10 and on the same k-points, another state, with opposed spins and no net moment, has a gap that is 0.08 eV wider.", "Occupations of the d shells' natural orbitals, out of 1 for each spin, with U = 1 eV on V: V, majority 0.99 × 2, 0.27 × 2, 0.21 and minority 0.22 × 2, 0.09, 0.07 × 2.", "The electrons with a U may settle in several states, and this is the lowest that a search found in this cell.", "The band gap is indirect, from a point near k = (0.35, 0.31, 0.14) to a point near k = (0.65, −0.31, 0.03). At their nearest, the two edges' k-points lie 0.17 Å⁻¹ apart. Both edges of the gap belong to the majority spin. The least direct gap within one spin lies at a point near k = (0.35, 0.31, 0.09). Here k is in the reciprocal axes of the conventional cell.", "Spin–orbit coupling changes the gap by at most a third, and on average narrows the direct gaps by under a third of the least one, so the bands are taken not to be inverted by it."]}, "run_times": {"relaxation_and_ground_state": ["The learned potential PET-OMat, first guess at the structure, which DFT may not use (9 atoms): 6 s on 4 vCPUs (AMD EPYC).", "Our DFT code, r²SCAN+U+rVV10 single point, 7 runs: from 8 s (9 atoms, 3×3×3 k-mesh, spin-polarised, light settings) to 25 s (9 atoms, 4×4×4 k-mesh, spin-polarised) on 4 vCPUs, summing to 1.9 min.", "Our DFT code, r²SCAN+U+rVV10 single point, 4 runs (spin-polarised): from 10 s to 21 s (both of those: 18 atoms, 32 k-points, light settings) on 16 vCPUs, summing to 54 s.", "Our DFT code, r²SCAN+U+rVV10 search for the lowest filling of the orbitals, 2 runs (9 atoms, 12 k-points, spin-polarised, light settings): 9 to 58 s each on 4 vCPUs.", "Our DFT code, r²SCAN+U+rVV10 relaxation, 3 runs (spin-polarised): from 13 s (9 atoms, 150 k-points, 2 steps) to 32 s (9 atoms, 81 k-points, 7 steps) on 16 vCPUs, summing to 69 s.", "Our DFT code, r²SCAN+U+rVV10 single point with band energies, 3 runs (9 atoms, 150 k-points, spin-polarised): from 13 s (bands at 34 k-points) to 24 s (bands at 63 k-points) on 16 vCPUs (Intel Xeon), summing to 55 s.", "Our DFT code, r²SCAN+U+rVV10 single point with band energies (9 atoms, 4×4×4 k-mesh, bands at 13 k-points, spin-polarised): 41 s on 4 vCPUs (Intel Xeon).", "Our DFT code, r²SCAN+U+rVV10+SOC single point with band energies, 2 runs (9 atoms, 4×4×4 k-mesh): 18 s (bands at 13 k-points) and 23 s (with a search for the band edges over many further k-points) on 16 vCPUs (Intel Xeon).", "Together these used 74 vCPU-minutes."]}}